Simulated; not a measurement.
{"formula": "Nd2Cu2O5", "space_group": "Pbam", "property": "electric field gradients and quadrupole couplings", "method": {"name": "r²SCAN+U (U = 3 eV on Cu)", "program": "our DFT code", "known_error": "In our tests on 74 crystals, none a known magnet or with a U, 83 quadrupole couplings lay typically 10% from the measured ones, but small ones can be far off, and in four salts with nearly degenerate d orbitals Fe's Mössbauer splittings were mostly 1.6 to 3 times too large."}, "notes": ["The gradients are for atoms at rest. Vzz is the tensor's principal value of largest size. A coupling is the size of eQVzz/h, for the isotope's tabulated quadrupole moment Q (Stone, IAEA, INDC(NDS)-0833, 2021). A site's number counts its element's sites in the structure's order.", "The gradients are those of the magnetic state, whose order, uneven filling of the orbitals or slight distortion can give a site a gradient or an asymmetry that the structure's symmetry forbids. Where it makes a site's atoms differ, the largest is given. An NQR line leaves out the hyperfine field of that order, which would split it.", "Any hyperfine field from the 4f moments of Nd is left out.", "The remaining notes are on the crystal's structure and ground state.", "Nd is calculated as trivalent, with its 4f electrons held in the core, so their moment and levels are left out. Its PAW file is pslibrary's, regenerated with an added f projector that was set by agreement with VASP.", "In our tests on ten oxides and oxychlorides of divalent Cu, the gap in r²SCAN with a U missed measured ones by 0.4 eV on average, and was from 1.0 too narrow to 0.4 too wide.", "r²SCAN+U can choose the wrong magnetic order, or give one to a crystal that really has none."], "caution": "The crystal's structure or ground state is in some doubt; see the notes after the results.", "structure": {"cell": {"a": 5.728, "b": 10.016, "c": 3.77}, "sites": [["Nd", "4g", 0.1451, 0.1505, 0], ["Cu", "4h", 0.1894, 0.4065, 0.5], ["O", "2b", 0, 0, 0.5], ["O", "4g", 0.2249, 0.4007, 0], ["O", "4h", 0.0892, 0.7033, 0.5]], "relaxed_in": "r²SCAN+U (U = 3 eV on Cu)", "starting_structure": "a measured one from the Crystallography Open Database"}, "values": {"sites": {"Nd": {"Vzz_1e21_V_per_m2": null}, "Cu": {"Vzz_1e21_V_per_m2": -8.11, "asymmetry": 0.14, "Vzz_axis": "at 85° to its shortest bond (to O)", "isotope": "63Cu", "quadrupole_coupling_size_MHz": 43.1, "highest_NQR_line_MHz": 21.6}, "O1": {"Vzz_1e21_V_per_m2": 7.41, "asymmetry": 0.29, "isotope": "17O", "quadrupole_coupling_size_MHz": 4.58, "highest_NQR_line_MHz": 1.35}, "O2": {"Vzz_1e21_V_per_m2": 7.23, "asymmetry": 0.48, "isotope": "17O", "quadrupole_coupling_size_MHz": 4.48, "highest_NQR_line_MHz": 1.29}, "O3": {"Vzz_1e21_V_per_m2": 4.07, "asymmetry": 0.22, "isotope": "17O", "quadrupole_coupling_size_MHz": 2.52, "highest_NQR_line_MHz": 0.748}}}, "ground_state": {"method": "r²SCAN+U", "program": "our DFT code", "energy_above_hull_meV_per_atom": 32, "magnetic_order_without_4f_moments": "antiferromagnetic"}, "notes_on_the_results": {"notes": ["In 10²¹ V/m², Vzz comes out as +13.4 (asymmetry 0.19) at Nd. That isn't given as a value, since the 4f electrons are frozen as a round shell, which leaves out their own gradient.", "Among the atoms of Cu, Vzz lies along 2 different directions.", "By Löwdin's projections, Cu's d orbitals hold 9.33 electrons, and dxy + dx²−y² − (dxz + dyz)/2 − dz² is −0.54, with z along the axis of Vzz. These counts move charge from anions to cations, so they compare only between sites with like neighbours, and to about 0.03 electron. A positive imbalance makes Vzz more positive, but uneven p orbitals, which aren't counted, often outweigh it.", "The remaining notes are on the crystal's structure and ground state.", "The electrons with a U may settle in several states, and this is the lowest that a search found in this cell."]}, "run_times": {"this_property": ["Our DFT code, r²SCAN+U single point with electric field gradients (36 atoms, 90 k-points, spin-polarised): 28 s on 16 vCPUs (AMD EPYC).", "Our DFT code, r²SCAN+U single point (36 atoms, 90 k-points, spin-polarised): 41 s on 16 vCPUs (AMD EPYC).", "Together these used 18 vCPU-minutes."]}}